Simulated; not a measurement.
{"property": "binding of a point defect to a dislocation", "host": "AlSb", "host_structure": "zinc-blende", "dislocation": "90° Shockley partial", "burgers_vector": "1/6⟨112⟩, 2.52 Å long", "line": "⟨110⟩", "glide_plane": "{111}", "core": "Al core", "form": "glide set, with the double-period reconstruction", "defect": "Cu in place of Al", "series": ["Substitutes for Al, and its vacancy, at the 90° Shockley partial (Al core; double period) in AlSb, by defect", "Cu in place of Al at the dislocations of AlSb, by dislocation"], "definition": "The defect's energy in the perfect crystal less that at its best place found at the core, each over the same cell without it, so that a positive value means attraction. The defect is defined by the atoms added and removed, and may take any shape. The main value has the Fermi level at the middle of each method's own gap, and on each side the charge that HSE06 makes stable there, among those found. The cores' own bands keep their filling.", "cell": "A periodic cell of 576 atoms, 17.5 Å long along the line, has two straight dislocations of opposite sign, joined by a ribbon of intrinsic stacking fault. Each lies 21 Å from the nearest other, and the cell was strained to cancel its mean stress, except along the line. The two cores are chemically unlike, and can carry opposite charges, which shifts each one's electrostatic potential. One dislocation takes the defect.", "method": "Plane-wave PAW DFT in our DFT code, at 0 K, with no vibrations or spin–orbit coupling. Every run has a cutoff of 330 eV (the middle of its fade, and below the program's default for many elements), with our DFT code's larger frozen core for Sb, and Gaussian smearing of 0.01 eV. r²SCAN relaxed the structures, at its own lattice. The values in HSE06 and a dielectric-dependent r²SCAN hybrid (9.7% exact exchange, which is 1/ε∞ in r²SCAN) are single points on those. Each supercell's energy follows our DFT code's search for lower electronic states, magnetic ones included. The reference is a perfect supercell of 576 atoms with the same length along the line. Forces are under 0.02 eV/Å, at the k-point (¼, ¼, ¼). Charged cells have Kumagai and Oba's correction, with r²SCAN's static permittivity (a mean of 11.6), and the two cells are aligned by the potential at the atoms farthest from the cores. A charge counts only where our own test finds its carriers bound to the defect, and not spread through the cell or along a core. A carrier that only a hybrid's own relaxation would trap is missed.", "search": "At the core the learned potential PET-MAD made 64 relaxations, from unlike sites and from random leaps. At each charge of the main search another learned potential relaxed 44 starts. DFT relaxed 34 structures: the lowest of those and some sites picked for their strain or bonding, and at other charges its own lowest and some with a bond opened, and some for their likeness to the crystal's best. The perfect crystal was searched likewise, with 8 in DFT.", "known_errors": "This kind of calculation missed its small check against measurements. In Si, r²SCAN binds neutral O 44% and neutral B 90% more strongly than measured, and neutral Au 53% more weakly, though measurements average over sites. A weaker check of sites, mostly against images of nitride alloys, passed with 9 of 10: in eight cases in GaN, AlN and diamond (four from one experiment) r²SCAN puts the solute on the observed side of the core, as its size alone would, and in GaN it picks the dislocation that gathers more Al, but not the one that gathers more Mg. Binding energies in other hosts, and the charge levels, are unchecked. In 15 repeats, a cell with 1.8 times the atoms changed r²SCAN's binding by 0.025 eV (3%) on average, and by up to 0.08 eV (20%) for a charged dopant in GaAs. In 5, a longer line changed it by 0.016 eV (1%) on average. In 29 random cases, two searches from different seeds, one twice as wide and neither with exchanges of atoms, gave main values within 0.05 eV in 25. For a vacancy and an interstitial in SiC they differed by 0.6 and 0.7 eV (19 and 66%). In 6 cases the energy at some charge differed by over 0.1 eV, so the other charges and the levels are less sure. On 67 bindings in 14 semiconductors, r²SCAN in VASP differed by 0.024 eV (2%) on average, and at most by 0.18 eV (43%), for Cu in InP. That leaves out five in which VASP ended in another spin state, and those in which it gave no value. In 58 tests of r²SCAN, PBEsol and RPBE on small cells, these settings gave forces within 0.5% of those at 600 eV with the default cores.", "charge": {"at_the_core": 0, "in_the_perfect_crystal": -2}, "binding_energy_eV": {"r²SCAN": 0.44, "HSE06": 0.49, "dielectric-dependent r²SCAN hybrid": 0.47}, "by_charge": {"+3": {"r²SCAN at the core": "3 Sb + 1 Al at 2.54–2.63 Å, 1.0 μB, but not stable while the clean core is neutral, so the core itself may hold these carriers", "r²SCAN in the perfect crystal": "not calculated"}, "+2": {"r²SCAN at the core": "3 Sb + 1 Al at 2.53–2.65 Å, 0.0 μB", "r²SCAN in the perfect crystal": "4 Sb at 2.54–2.58 Å, 0.0 μB, and metastable, as freeing carriers to a band gains 0.09 eV"}, "+1": {"r²SCAN at the core": "3 Sb + 1 Al at 2.52–2.67 Å, 1.0 μB", "r²SCAN in the perfect crystal": "4 Sb at 2.55–2.58 Å, 1.0 μB", "binding_eV": {"r²SCAN": 1.57, "HSE06": 2.0}}, "0": {"r²SCAN at the core": "3 Sb + 1 Al at 2.53–2.59 Å, 0.0 μB", "r²SCAN in the perfect crystal": "4 Sb at 2.56–2.57 Å, 0.0 μB", "binding_eV": {"r²SCAN": 1.26, "HSE06": 1.52}}, "−1": {"r²SCAN at the core": "4 Sb at 2.59–2.62 Å, 1.0 μB", "r²SCAN in the perfect crystal": "4 Sb at 2.55–2.58 Å, 1.0 μB"}, "−2": {"r²SCAN at the core": "leaves electrons in a band", "r²SCAN in the perfect crystal": "4 Sb at 2.54–2.55 Å, 0.0 μB", "binding_eV": {"HSE06": -0.26}}}, "charge_levels": {"about": "Transitions between the charges that count, in eV above the perfect crystal's valence edge, so with no shallow, hydrogen-like ones. HSE06 has only the charges that r²SCAN makes stable, or nearly so, in or near its gap, at the core or in the crystal. The core's are given only within the window in which the clean core stays neutral, as judged by the clean array's bands and by opening a bond to trap two carriers.", "r²SCAN": {"crystal's_gap": 1.52, "in_the_perfect_crystal": {"+1/0": 0.01, "0/−1": 0.18, "−1/−2": 0.51}, "window": [0.31, 0.85], "at_the_core": {"+2/0": 0.34}, "binding_eV_with_the_Fermi_level_at_the_window's_ends": [0.26]}, "HSE06": {"crystal's_gap": 1.79, "in_the_perfect_crystal": {"+1/0": 0.0, "0/−1": 0.2, "−1/−2": 0.56}, "window": [0.37, 1.15], "at_the_core": {"+2/0": 0.54}, "binding_eV_with_the_Fermi_level_at_the_window's_ends": [1.7, -0.01]}}, "by_place": {"about": "r²SCAN's binding at each unlike place that it relaxed, with the charge 0 there and in the perfect crystal. It leaves out 2 where the defect didn't hold that charge or the other dislocation changed, which may be lower.", "columns": ["x from the core's middle (Å)", "y", "the clean site's volume (% over the crystal's)", "nearest atoms", "binding (eV)"], "rows": [[-3.2, 0.3, 0.2, "3 Sb + 1 Al at 2.53–2.59 Å", 1.26], [3.2, 0.3, 1.4, "3 Sb + 1 Al at 2.53–2.60 Å", 1.26], [-0.6, 0.4, -2.8, "3 Sb + 1 Al at 2.52–2.66 Å", 1.16], [0.5, 0.4, -2.1, "3 Sb + 1 Al at 2.52–2.69 Å", 1.15], [-0.5, 0.4, -2.8, "3 Sb + 1 Al at 2.54–2.62 Å", 1.05], [-0.1, -3.4, 5.9, "4 Sb at 2.59–2.61 Å", 0.55], [2.4, 3.9, -5.2, "4 Sb at 2.51–2.57 Å", 0.17]]}, "structures_in_r²SCAN": {"about": "Of the main states. Atoms are given in Å from the guest, with z along the line, and at the core y normal to {111}. The crystal's nearest neighbours are 2.68 Å apart. A Löwdin charge depends on its basis, and suits only a comparison of the two places.", "clean_core": {"period_ang": 8.74, "in_8.74_ang_of_line": {"rings_of_3_4_5_or_7_atoms": {"5": 4, "7": 8}, "atoms_without_their_four_usual_neighbours": {"Al bonded to 1 Al and 3 Sb": 4}}, "shortest_and_longest_bonds_ang": {"Al–Sb": [2.62, 2.8], "Al–Al": [2.6, 2.6]}, "least_and_greatest_bond_angle_deg": [91, 136]}, "at_the_core": {"ang_from_the_core's_middle": 3.2, "side": "level with its middle", "clean_site's_Voronoi_volume_percent_over_the_crystal's": 0.2, "clean_site's_neighbours": {"Al": 1, "Sb": 3}, "electron's_potential_energy_at_the_clean_site_over_the_far_atoms'_eV": 0.83, "nearest_atoms": "3 Sb + 1 Al at 2.53–2.59 Å", "ang_off_its_site": 0.14, "host_atoms_that_moved_over_0.3_bonds": 0, "Lowdin_charge_e": 0.68, "moment_added_to_the_cell_muB": 0.0, "atoms": ["Cu 0.00 0.00 0.00", "Sb -1.07 -1.11 2.00", "Sb -0.40 2.49 -0.24", "Al 2.11 0.09 1.42", "Sb -1.08 -1.02 -2.12", "Sb 3.61 -0.97 -0.59", "Al 2.00 3.53 -0.30", "Al -3.66 -0.20 1.93", "Al -1.62 3.38 1.94", "Al -0.12 -0.23 4.31", "Al -0.75 -3.78 1.99", "Al -3.66 -0.22 -2.36", "Sb 3.08 2.55 1.91", "Al -0.80 -3.68 -2.34", "Al -1.65 3.38 -2.40", "Al -0.18 -0.25 -4.49", "Sb 0.65 -4.53 -0.21", "Sb 2.36 -1.10 3.86", "Sb 3.17 2.57 -2.52"]}, "in_the_perfect_crystal": {"nearest_atoms": "4 Sb at 2.54–2.55 Å", "ang_off_its_site": 0.0, "host_atoms_that_moved_over_0.3_bonds": 0, "Lowdin_charge_e": 0.65, "moment_added_to_the_cell_muB": 0.0, "charge_correction_eV": 0.24, "atoms": ["Cu 0.00 0.00 0.00", "Sb 1.20 -0.85 -2.08", "Sb 1.20 -0.85 2.08", "Sb -2.40 -0.85 0.00", "Sb 0.00 2.55 0.00", "Al -2.53 -3.49 0.00", "Al -3.75 -0.03 -2.12", "Al 2.44 3.55 0.00", "Al -1.22 3.55 -2.12", "Al -3.75 -0.03 2.12", "Al 1.27 -3.49 -2.19", "Al 0.05 -0.03 -4.31", "Al -1.22 3.55 2.12", "Al 1.27 -3.49 2.20", "Al 3.71 -0.03 -2.19", "Al 0.05 -0.03 4.31", "Al 3.71 -0.03 2.20"]}}, "run_times": ["r²SCAN relaxation of the host alone in the dipole's cell, with a search for lower electronic states, in our DFT code (576 atoms): 659 s on 32 vCPUs (AMD EPYC).", "a search of a defect's sites and shapes, with the learned potential PET-MAD, 2 runs (576 atoms): 177 to 287 s each on 16 vCPUs (AMD EPYC, Intel Xeon).", "r²SCAN relaxation of the defect in the dipole's cell, with a search for lower electronic states, in our DFT code, 34 runs (576 atoms): 62 to 285 s each on one H100.", "relaxations with a learned potential, and not DFT, 11 runs (576 atoms): 5 to 12 s each on one shared H100.", "r²SCAN relaxation of the host after the guest has left, in the dipole's cell, with a search for lower electronic states, in our DFT code, 4 runs (576 atoms): 39 to 53 s each on one H100.", "HSE06 single point of the defect in the dipole's cell, with a search for lower electronic states, in our DFT code, 6 runs (576 atoms): 92 to 99 s each on one H100.", "HSE06 single point of the host alone in the dipole's cell, with a search for lower electronic states, in our DFT code (576 atoms): 63 s on one H100.", "r²SCAN relaxation of carriers that the clean core traps, in the dipole's cell, with a search for lower electronic states, in our DFT code, 2 runs (576 atoms): 35 to 84 s each on one H100.", "HSE06 single point of carriers that the clean core traps, in the dipole's cell, with a search for lower electronic states, in our DFT code (576 atoms): 69 s on one H100.", "dielectric-dependent r²SCAN hybrid single point of the defect in the dipole's cell, with a search for lower electronic states, in our DFT code (576 atoms): 113 s on one H100.", "dielectric-dependent r²SCAN hybrid single point of the host alone in the dipole's cell, with a search for lower electronic states, in our DFT code (576 atoms): 90 s on one H100.", "r²SCAN relaxation of the host alone in the perfect supercell, with a search for lower electronic states, in our DFT code (576 atoms): 31 s on one H100.", "r²SCAN relaxation of the defect in the perfect supercell, with a search for lower electronic states, in our DFT code, 8 runs (576 atoms): 47 to 242 s each on one H100.", "HSE06 single point of the defect in the perfect supercell, with a search for lower electronic states, in our DFT code, 5 runs (576 atoms): 90 to 972 s each on one H100.", "HSE06 single point of the host alone in the perfect supercell, with a search for lower electronic states, in our DFT code (576 atoms): 67 s on one H100.", "dielectric-dependent r²SCAN hybrid single point of the defect in the perfect supercell, with a search for lower electronic states, in our DFT code (576 atoms): 106 s on one H100.", "dielectric-dependent r²SCAN hybrid single point of the host alone in the perfect supercell, with a search for lower electronic states, in our DFT code (576 atoms): 93 s on one H100."]}